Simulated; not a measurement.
{"subject": "Diffusion of one Ru adatom at a B step (with a triangular microfacet), with W in every third site of its edge, of Ru(0001)", "series": ["Ru adatoms at a B step (with a triangular microfacet) of Ru(0001), with a solute in its edge, in which the solute changes"], "substrate": "The cell has Ru₁₀₇W and one adatom, in 8.07 × 19.12 Å at 90°, and is 24.6 Å high. It was cut from the hcp crystal (a = 2.691 Å in PBEsol, and r²SCAN+rVV10's c/a of 1.577), with close-packed rows along x, and its lowest 54 atoms are held. The slab is the vicinal (1 0 -1 8) face, whose straight steps have no kinks and lie only four or five rows apart. The added element's arrangement is a chosen model, and wasn't compared with others, such as mixed, clustered or misfitted ones. The clean slab was relaxed in each semilocal method, also from one random shake, which found nothing lower by over 0.02 eV. No other reconstruction was tried, whatever the real face does.", "method": {"PBEsol": "Plane-wave PAW in the DFT code, with a cutoff of 420 eV (the middle of a smooth one), 4 × 2 k-points shifted off Γ, Gaussian smearing of 0.15 eV extrapolated to zero, and a dipole correction. Spin is collinear, with a free moment. Each site and saddle is converged to 0.03 eV/Å on DFT's own forces, and each saddle's DFT curvature along its path is negative or nearly zero, unless a doubt says otherwise. Forces had an SCF tolerance of 1e-6 eV an atom, which is looser than the default. Each energy had the default, and the program's search for lower electronic states. In a magnetic slab that search keeps the order of the slab's moments.", "r²SCAN+rVV10": "Converged in the same way at its own lattice constant (+0.2%), with a cutoff of 450 eV. Its points began at PBEsol's, and it had no search of its own for other sites or paths.", "RPBE": "Converged in the same way at its own lattice constant (+1.6%), with a cutoff of 420 eV. Its points began at PBEsol's, and it had no search of its own for other sites or paths.", "search": "The learned potential PET-MAD-S v1.6.0 and then PET-OMAD-S v1.0.0, corrected to this case's 63 PBEsol points, proposed the structures. From 31 unlike places it found 16 sites and traced 12 paths between sites, and 3 exchanges with one surface atom, of which DFT followed the lowest if it came within about 0.6 eV of the hops. Every energy here is DFT's, but which sites a saddle joins, and the stability of each point in other directions, rest on that corrected potential.", "left_out": "The energies have no zero-point or thermal part, and no spin–orbit coupling. The cell is neutral, and the surface has no defects but those named."}, "known_errors": ["Against 5 measured barriers along steps, r²SCAN+rVV10's median error is 35% (0.27 eV), and against 10 measured Ehrlich–Schwoebel barriers it is 0.15 eV (120% of their mean size), with 0.68 eV the worst. PBEsol's are 39% and 136%, and RPBE's 30% and 98%. Always guessing the median measured value would err by 18% and 0.05 eV (44%), so both miss our marks. It was noticed afterwards that one measured descent probably counts from a trap at the step's brink. Counted so, r²SCAN+rVV10's median error falls to 0.10 eV (85%), which still misses. Real steps have kinks, at which descent can be easier. On flat faces, mostly of metals, r²SCAN+rVV10's barriers have a median error of 26% against 87 measurements, which misses our mark of 20%.", "Against 26 measured adsorption energies of metal atoms, nearly all on metals, r²SCAN+rVV10's median error is 26% (0.53 eV; always guessing the measured median gives 15%), and it binds too strongly in 21. That misses our mark of 10%.", "A harder search from other starts, begun on another potential, was made for 7 random cases of this sort (1 slower one had not ended, and may do worse). It changed none of 27 barriers by over 0.03 eV, and 1 more had a value in only one of the searches. Rearranged structures are only met by chance, and it met one over 0.1 eV below the usual search's lowest in none of those cases.", "In 4 random cases at steps, one more layer with a finer k-mesh and more vacuum changed barriers by a mean of 0.02 eV (4% of their mean size) and at most 0.05 eV, and adsorption energies by a mean of 0.01 eV (1% or less of their mean size) and at most 0.01 eV. It changed one case's Ehrlich–Schwoebel barriers by more, from +0.09 to -0.06 eV by a hop, and from -0.07 to -0.16 by exchange. Wider terraces weren't tried. "], "meanings": "An adsorption energy is from the clean slab and the free atom, and is negative where the atom binds. The terrace's hop runs along the step, between the first and second rows behind the edge's own. A barrier for descending counts from the lowest site at the brink, or from the terrace's if the brink has none. An Ehrlich–Schwoebel barrier is the descent's saddle less that of the terrace's hop. In an exchange the adatom takes the place of an atom of the edge, and pushes it out to the step's foot. Exchange on the terrace and along the foot isn't covered, though on some (100) faces it is the terrace's easier move.", "doubts": ["Some of these results are doubtful; see the notes after them."], "energies_eV": {"barrier for hopping along the step's foot": {"PBEsol": 0.751, "r²SCAN+rVV10": 0.653, "RPBE": 0.712}, "barrier for descending by a hop": {"PBEsol": 0.787, "r²SCAN+rVV10": 0.677, "RPBE": 0.589}, "Ehrlich–Schwoebel barrier, by a hop": {"r²SCAN+rVV10": 0.072, "RPBE": -0.165}, "barrier for descending by exchange": {"PBEsol": 0.838, "r²SCAN+rVV10": 0.835, "RPBE": 0.869}, "Ehrlich–Schwoebel barrier, by exchange": {"r²SCAN+rVV10": 0.23, "RPBE": 0.115}, "energy at the step's foot, from the terrace": {"PBEsol": -0.772, "r²SCAN+rVV10": -0.687, "RPBE": -0.598}, "adsorption energy at the step's foot": {"PBEsol": -7.032, "r²SCAN+rVV10": -5.946, "RPBE": -5.403}}, "agreement_between_methods": ["The barrier for hopping along the step's foot spans 0.098 eV among these 3 methods, or 14% of their mean size.", "They disagree on the sign of the Ehrlich–Schwoebel barrier, by a hop.", "The adsorption energy at the step's foot spans 1.629 eV among these 3 methods, or 27% of their mean size.", "Of descent by a hop and descent by exchange, descent by a hop is lower in PBEsol, r²SCAN+rVV10 and RPBE."], "rates_per_second": {"about": "At 25, 100, 250 and 400 °C, for crossing one copy of that saddle from the site that its barrier counts from, by transition-state theory with no tunnelling or recrossing. Every method takes PBEsol's prefactors, which treat the adatom alone, on a held slab, as a quantum harmonic oscillator. The prefactors haven't been checked against measurements, and an error of 0.1 eV in a barrier changes a rate 49-fold at 25 °C and 5.6-fold at 400 °C.", "hopping on the terrace": {"prefactor": "3.8e12, 3.8e12, 3.8e12, 3.8e12 (from vibrations of 3.6, 3.7 and 6.6 THz at the site, and 3.7 and 6.4 THz across the saddle)", "PBEsol": "8.7e-1, 3.0e2, 2.4e5, 9.5e6", "r²SCAN+rVV10": "1.2e3, 9.8e4, 1.5e7, 2.3e8", "RPBE": "1.5e1, 3.0e3, 1.2e6, 3.4e7", "fastest_over_slowest": "1.4e3, 3.3e2, 62, 25"}, "hopping along the step's foot": {"prefactor": "1.7e12, 1.7e12, 1.7e12, 1.7e12 (from vibrations of 2.5, 3.1 and 6.3 THz at the site, and 4.9 and 5.7 THz across the saddle)", "PBEsol": "3.5e-1, 1.2e2, 1.0e5, 4.1e6", "r²SCAN+rVV10": "1.6e1, 2.6e3, 8.9e5, 2.2e7", "RPBE": "1.6e0, 4.2e2, 2.4e5, 8.1e6", "fastest_over_slowest": "45, 21, 8.8, 5.4"}, "descending by a hop": {"prefactor": "2.8e12, 2.8e12, 2.8e12, 2.8e12 (from vibrations of 3.3, 3.5 and 6.9 THz at the site, and 4.0 and 7.2 THz across the saddle)", "PBEsol": "1.4e-1, 6.6e1, 7.4e4, 3.6e6", "r²SCAN+rVV10": "1.0e1, 2.0e3, 8.4e5, 2.4e7", "RPBE": "3.1e2, 3.1e4, 5.9e6, 1.1e8", "fastest_over_slowest": "2.2e3, 4.7e2, 81, 30"}, "descending by exchange": {"prefactor": "3.8e12, 3.8e12, 3.8e12, 3.8e12 (assumed to be that for hopping on the terrace, so these rates may be tenfold off or more)", "PBEsol": "2.6e-2, 1.8e1, 3.2e4, 2.0e6", "r²SCAN+rVV10": "2.9e-2, 2.0e1, 3.4e4, 2.1e6", "RPBE": "7.8e-3, 7.0e0, 1.6e4, 1.2e6", "fastest_over_slowest": "3.8, 2.9, 2.1, 1.8"}}, "sites_and_saddles_in_PBEsol": {"terrace site": {"nearest_neighbours_A": "2 Ru at 2.35, 1 Ru at 2.36", "distance_beyond_the_edge's_row_A": -3.76, "height_over_the_edge's_row_A": 1.7, "most_displaced_atom_of_the_slab": "Ru, by 0.18 Å", "adatom's_Bader_charge_e": -0.05, "adatom's_Hirshfeld_moment_muB": 0.0, "change_in_the_work_function_eV": -0.26, "atoms_around_the_adatom_A": "Ru 0.00 0.00 0.00; Ru 1.45 -0.49 -1.79; Ru -1.45 -0.49 -1.79; Ru 0.00 2.03 -1.20; Ru 2.69 1.88 -1.29; Ru -2.69 1.88 -1.29; Ru 0.00 -2.68 -2.34; Ru 0.00 0.82 -3.64"}, "saddle on the terrace": {"nearest_neighbours_A": "1 Ru at 2.29, 1 Ru at 2.32, 1 Ru at 2.64", "distance_beyond_the_edge's_row_A": -3.28, "height_over_the_edge's_row_A": 1.79, "most_displaced_atom_of_the_slab": "Ru, by 0.19 Å", "adatom's_Bader_charge_e": -0.06, "adatom's_Hirshfeld_moment_muB": 0.0, "change_in_the_work_function_eV": -0.26, "adatom's_rough_share_of_the_motion_along_the_path": 0.88, "atoms_around_the_adatom_A": "Ru 0.00 0.00 0.00; Ru 0.51 -1.00 -2.00; Ru -1.00 1.56 -1.39; Ru 1.73 1.44 -1.38; Ru -2.28 -0.86 -1.98; Ru 3.13 -0.87 -2.01; W 0.40 3.67 -1.06; Ru -0.93 0.38 -3.83; Ru -0.93 -3.12 -2.55"}, "site at the brink": {"energy_over_the_terrace_site_eV": -0.073, "nearest_neighbours_A": "1 W at 2.35, 2 Ru at 2.41", "distance_beyond_the_edge's_row_A": -1.37, "height_over_the_edge's_row_A": 1.74, "most_displaced_atom_of_the_slab": "W, by 0.13 Å", "adatom's_Bader_charge_e": -0.22, "adatom's_Hirshfeld_moment_muB": 0.0, "change_in_the_work_function_eV": -0.23, "atoms_around_the_adatom_A": "Ru 0.00 0.00 0.00; W 0.00 1.88 -1.40; Ru 1.45 -0.54 -1.84; Ru -1.45 -0.54 -1.84; Ru 2.69 1.74 -1.37; Ru -2.69 1.73 -1.37; Ru 0.00 -2.74 -2.39; Ru 0.00 0.76 -3.67"}, "saddle of the descent by a hop": {"energy_over_the_terrace_site_eV": 0.714, "nearest_neighbours_A": "1 W at 2.28, 1 Ru at 2.28", "distance_beyond_the_edge's_row_A": 0.93, "height_over_the_edge's_row_A": 1.55, "most_displaced_atom_of_the_slab": "Ru, by 0.10 Å", "adatom's_Bader_charge_e": -0.23, "adatom's_Hirshfeld_moment_muB": 0.0, "change_in_the_work_function_eV": -0.19, "adatom's_rough_share_of_the_motion_along_the_path": 0.96, "atoms_around_the_adatom_A": "Ru 0.00 0.00 0.00; W 1.43 -0.53 -1.69; Ru -1.43 -0.55 -1.70; Ru 0.03 -2.73 -2.17; Ru 0.02 0.80 -3.47; Ru -3.98 -0.57 -1.74; Ru -2.68 -2.75 -2.20"}, "saddle of the descent by exchange": {"energy_over_the_terrace_site_eV": 0.765, "nearest_neighbours_A": "1 W at 2.27, 2 Ru at 2.48", "distance_beyond_the_edge's_row_A": -0.55, "height_over_the_edge's_row_A": 1.1, "most_displaced_atom_of_the_slab": "W, by 1.34 Å, with its neighbours 1 Ru at 2.27, 2 Ru at 2.42, 1 Ru at 2.70 Å", "adatom's_Bader_charge_e": -0.24, "adatom's_Hirshfeld_moment_muB": 0.0, "change_in_the_work_function_eV": -0.14, "adatom's_rough_share_of_the_motion_along_the_path": 0.49, "atoms_around_the_adatom_A": "Ru 0.00 0.00 0.00; W 0.00 2.14 -0.78; Ru -1.42 -1.44 -1.44; Ru 1.42 -1.44 -1.44; Ru 2.69 0.78 -0.93; Ru -2.69 0.78 -0.92; Ru 0.00 -0.16 -3.25; Ru 1.39 2.14 -2.75; Ru -1.39 2.14 -2.75; Ru 0.00 -3.69 -1.97"}, "site at the step's foot": {"energy_over_the_terrace_site_eV": -0.772, "nearest_neighbours_A": "1 W at 2.49, 2 Ru at 2.50, 1 Ru at 2.66, 1 Ru at 2.69", "distance_beyond_the_edge's_row_A": 2.21, "height_over_the_edge's_row_A": 0.03, "most_displaced_atom_of_the_slab": "W, by 0.14 Å", "adatom's_Bader_charge_e": -0.2, "adatom's_Hirshfeld_moment_muB": 0.0, "change_in_the_work_function_eV": -0.05, "atoms_around_the_adatom_A": "Ru 0.00 0.00 0.00; W 1.40 -1.99 -0.54; Ru -1.36 -2.03 -0.52; Ru -0.01 -0.81 -2.37; Ru 1.34 1.42 -1.80; Ru -1.35 1.44 -1.82; Ru -2.71 -0.79 -2.29; Ru 2.72 -0.79 -2.29; Ru 0.00 3.76 -1.35"}, "saddle along the step's foot": {"energy_over_the_terrace_site_eV": -0.02, "nearest_neighbours_A": "1 Ru at 2.35, 1 Ru at 2.36, 1 Ru at 2.70, 1 Ru at 2.72", "distance_beyond_the_edge's_row_A": 2.24, "height_over_the_edge's_row_A": -0.01, "most_displaced_atom_of_the_slab": "Ru, by 0.12 Å", "adatom's_Bader_charge_e": -0.03, "adatom's_Hirshfeld_moment_muB": 0.0, "change_in_the_work_function_eV": -0.08, "adatom's_rough_share_of_the_motion_along_the_path": 0.93, "atoms_around_the_adatom_A": "Ru 0.00 0.00 0.00; Ru 0.02 -2.31 -0.46; Ru 0.02 1.46 -1.85; Ru -1.32 -0.84 -2.21; Ru 1.35 -0.84 -2.21; Ru -2.66 -2.19 -0.45; W 2.73 -2.14 -0.50; Ru -2.66 1.41 -1.81; Ru 2.71 1.42 -1.81; Ru -1.32 3.73 -1.33; Ru 1.36 3.72 -1.33"}}, "clean_surface": {"work_function_eV": {"PBEsol": 4.82, "r²SCAN+rVV10": 4.79, "RPBE": 4.52}, "largest_Hirshfeld_moment_of_an_atom_muB": {"PBEsol": 0.0, "r²SCAN+rVV10": 0.94, "RPBE": 0.0}}, "free_atom": {"moment_muB": {"PBEsol": 4.0, "r²SCAN+rVV10": 4.0, "RPBE": 4.0}}, "notes_on_the_results": {"doubts": ["For the saddle of the descent by a hop and saddle along the step's foot, the program warned in r²SCAN+rVV10 that it couldn't confirm the electronic state as the lowest.", "The clean slab is magnetic in r²SCAN+rVV10 (up to 0.94 μB on an atom), but not in PBEsol and RPBE. That magnetism may be an error of the functional, which its values then carry."]}, "run_times": ["r²SCAN+rVV10 relaxation of a bulk metal in the DFT code (2 atoms): 12 s on 8 vCPUs (AMD EPYC).", "r²SCAN+rVV10 relaxation of a clean slab (108 atoms): 308 s on one H100.", "PBEsol relaxation of a bulk metal in the DFT code (2 atoms): 8 s on 8 vCPUs (AMD EPYC).", "PBEsol relaxation of a clean slab, 2 runs (108 atoms): 20 to 33 s each on one H100.", "search for sites and paths on the learned potential PET-MAD-S v1.6.0 (109 atoms): 1,206 s on 8 vCPUs (AMD EPYC).", "PBEsol single points that steer the search in the DFT code, 14 runs (109 atoms): 13 to 29 s each on one H100.", "search for sites and paths on the learned potential PET-OMAD-S v1.0.0, corrected to the DFT points so far (109 atoms): 343 s on 16 vCPUs (AMD EPYC).", "search for sites and paths on the learned potential PET-OMAD-S v1.0.0, corrected to the DFT points so far, 6 runs (109 atoms): 221 to 511 s each on 8 vCPUs (AMD EPYC, Intel Xeon).", "PBEsol points that settle a minimum, and its search for lower states, in the DFT code, 3 runs (109 atoms): 49 to 59 s each on one H100.", "PBEsol points that settle a saddle, and its search for lower states, in the DFT code, 8 runs (109 atoms): 59 to 225 s each on one H100.", "PBEsol single point of a clean slab, with the search for lower states, in the DFT code (108 atoms): 28 s on one H100.", "PBEsol states of a free atom in the DFT code (1 atoms): 14 s on 8 vCPUs (AMD EPYC).", "PBEsol single points for the adatom's vibrations in the DFT code, 6 runs (109 atoms): 25 to 36 s each on one H100.", "r²SCAN+rVV10 single point of a clean slab, with the search for lower states, in the DFT code (108 atoms): 277 s on one H100.", "r²SCAN+rVV10 states of a free atom in the DFT code (1 atoms): 40 s on 8 vCPUs (AMD EPYC).", "r²SCAN+rVV10 points that settle a minimum, and its search for lower states, in the DFT code, 3 runs (109 atoms): 295 to 385 s each on one H100.", "r²SCAN+rVV10 points that settle a saddle, and its search for lower states, in the DFT code, 6 runs (109 atoms): 182 to 583 s each on one H100.", "RPBE relaxation of a bulk metal in the DFT code (2 atoms): 8 s on 8 vCPUs (AMD EPYC).", "RPBE relaxation of a clean slab (108 atoms): 25 s on one H100.", "RPBE relaxation of a clean slab (108 atoms): 996 s on 16 vCPUs (Intel Xeon).", "RPBE single point of a clean slab, with the search for lower states, in the DFT code (108 atoms): 669 s on 16 vCPUs (AMD EPYC).", "RPBE states of a free atom in the DFT code (1 atoms): 16 s on 8 vCPUs (AMD EPYC).", "RPBE points that settle a minimum, and its search for lower states, in the DFT code, 3 runs (109 atoms): 44 to 59 s each on one H100.", "RPBE points that settle a saddle, and its search for lower states, in the DFT code, 6 runs (109 atoms): 53 to 79 s each on one H100."]}